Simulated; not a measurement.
{"formula": "SrRh2Ga5", "space_group": "Immm", "property": "orbital make-up of the electronic states", "method": {"name": "r²SCAN, with Löwdin's projections of the states", "program": "our DFT code", "known_error": "In our tests on 61 crystals, our DFT code and VASP agreed within 0.05 eV on a centre and 1 point on a share nine times in ten, but another choice of orbitals often changes a share by 10 to 60% of itself, and typically moves a centre by 0.1 eV, or by 0.3 for an early metal's d and 0.7 for a metal's p."}, "notes": ["Our DFT code projects the states on free atoms' orbitals, made orthogonal by Löwdin's method, and our own script averages over energy, so counts and shares are approximate.", "A shell's centre is the mean energy of the middle 80% of its filled states, over all its element's atoms, and its marks are the means around their 10% and 90% points. Its count includes its share of the bonds, so a formally empty shell has one too.", "Energies are from the Fermi level, and states are counted down to −12 eV, or −17 for Ga 4s and Ga 4p. A shell may have gaps between its marks, so its centre is a mean and needn't be a level. Weight in a distant band can pull a mark far out, and the centre too.", "Densities of states are of both spins, and are converged to about 5%, except beside narrow peaks and in dips. Those at the Fermi level are averaged over about 0.1 eV, so beside a steep edge they take in its tail.", "The rest of the states lies in shells that aren't named, such as most elements' outer s, or in no orbital, as between the atoms. Most metals' empty p shells aren't projected on, so their neighbours' counts and shares take in part of that weight.", "The empty d shell of Sr is projected on for the shares, and not for the counts.", "The d shell of Sr is wide enough to take in part of the neighbours' states, so its weight at the Fermi level can be too high."], "values": {"filled_shells": {"Rh 4d": {"electrons_per_atom": 8.4, "centre_eV": -2.77, "lower_mark_eV": -4.8, "upper_mark_eV": -1.1}, "Ga 4s": {"electrons_per_atom": 1.1, "centre_eV": -6.44, "lower_mark_eV": -9.5, "upper_mark_eV": -2.3}, "Ga 4p": {"electrons_per_atom": 2.1, "centre_eV": -3.35, "lower_mark_eV": -7.9, "upper_mark_eV": -0.5}}, "states_at_the_fermi_level_per_eV_per_atom": 0.42, "mean_states_per_eV_per_atom_in_ranges_from_the_fermi_level": {"−1.5 to 0 eV": 0.49, "−0.3 to 0 eV": 0.43, "0 to 0.3 eV": 0.39, "0 to 1.5 eV": 0.31}, "shares_at_the_fermi_level_percent": {"Ga 4p": 49, "Rh 4d": 30, "Sr 4d": 9, "Ga 4s": 6, "the rest": 5}, "states_at_the_fermi_level_per_eV_per_atom_of_its_element": {"Sr 4d": 0.32, "Rh 4d": 0.5, "Ga 4s": 0.042, "Ga 4p": 0.33}}, "structure": {"cell": {"a": 4.064, "b": 7.094, "c": 10.261}, "sites": [["Sr", "2a", 0, 0, 0], ["Rh", "4j", 0.5, 0, 0.2688], ["Ga", "2d", 0.5, 0, 0.5], ["Ga", "8l", 0, 0.1953, 0.3485]], "relaxed_in": "r²SCAN", "starting_structure": "a calculated one from the Alexandria database"}, "ground_state": {"method": "r²SCAN", "program": "our DFT code", "energy_above_hull_meV_per_atom": 36, "magnetic_order": "none"}, "notes_on_the_results": {"notes": ["Within 1.5 eV of the Fermi level the density of states, per eV and atom and averaged over about 0.1 eV, is highest (0.62) at −0.95 eV. Within 1.5 eV of the Fermi level it is lowest (0.25) at +0.90 eV."]}, "run_times": {"this_property": ["Our DFT code, r²SCAN single point with density of states, 2 runs (8 atoms, 10×10×10 k-mesh, 19×19×19 k-mesh for the density of states): 36 to 72 s each on 16 vCPUs (AMD EPYC).", "Of these, the runs added for the analysis of the shells (methods run: r²SCAN) used 9.6 vCPU-minutes.", "Of these, the runs added for the analysis of the Fermi level (methods run: r²SCAN) used 19 vCPU-minutes.", "A calculation may also rest on runs that weren't added for it."]}}